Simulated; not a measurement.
{"material": "amorphous Si₀.₇Zr₀.₃O₁.₄₅N₀.₃₆ on monolayer WSe₂", "family": "amorphous insulators on monolayer channels", "design": {"channel": "WSe2", "host": "Si", "guest": "Zr", "share": 0.3, "nitrogen": 0.2}, "what": "one periodic stack of amorphous Si₀.₇Zr₀.₃O₁.₄₅N₀.₃₆ and monolayer WSe₂, with two interfaces", "formula": "W12Zr14H8N18O71Se24Si33", "method": "A stack is periodic, with one perfect trigonal prismatic sheet of 12 formula units between the two faces of a film of the insulator. The film was melted and quenched alone by the learned potential PET-MAD, with every mass set to 25 u, and four hydrogens on each face, which extra anions balance (two H₂O in an oxide). Restraints kept it within 21 Å, the anions apart, and each hydrogen on an anion near its face. That potential, with D3's dispersion, laid the sheet on the film and set the stack's height. Then r²SCAN+rVV10 relaxed its atoms for up to about eight steps at Γ, and r²SCAN at one other k-point lined up the sheet and the film's middle by the potentials at their atoms. The insulator's edges are medians over 6 cells of the glass alone, which PET-MAD quenched and r²SCAN relaxed. They are from PBE0 with 1/ε∞ of exact exchange, in one snapshot of PET-MAD's zero-point and 300 K vibrations. The sheet is cut from the 2H crystal, as r²SCAN+rVV10 relaxes that. Its edges are the free sheet's in HSE06, each moved as spin–orbit coupling moves r²SCAN's. The code is our DFT code, but for the crystal, the spin–orbit shifts and the glass's ε∞, which are VASP's.", "check_against_measurements": {"summary": "This method failed its check, against 20 barriers for holes by photoemission on MoS₂ and WS₂ of one or more layers. A change of insulator was 1.31 eV off (root mean square), where 0.5 was allowed and predicting no change gives 1.28. The values were 1.0 eV off, and the worst, one each of TiO₂ and ZnO, 2.5 eV. Three changes of channel on silica were 0.95 eV off, against 0.57. Six conduction edges by internal photoemission were from 0.4 eV too low to 1.4 eV too high. These figures are from before hydrogen was tethered to the anions in the melt. The channel's gap, which the barrier for electrons subtracts, is unchecked, as are the density, the permittivity and the bonds.", "properties": {}}, "caveats": ["The barriers rest on the dipoles of the film's faces, which the potential and the assumed amount of hydrogen set, and the standard errors leave that out. The potential feels no long-range field, and nothing keeps a film unpolarised. So a stack's barriers are for the film's middle, between faces whose own can differ by 2 eV. An insulator that is grown on a sheet may meet it quite differently, and its screening of the sheet's gap isn't included.", "A stack has a gap if r²SCAN gives it over 0.3 eV at its one k-point. The others are averaged in, and the mean is unsound if they are the majority.", "By our own rule, a cell is partly crystallised if its cations' strongest Bragg peak is over half a perfect crystal's. Glassy ones have 0.15 to 0.4 of it, and some lie between.", "The hybrid's gaps of these glasses can miss those of real films by about 2 eV either way. Silica's is 9.9 eV against a measured 8.9 (Afanas'ev and Stesmans, 2000).", "The quick quench leaves defects in some films, such as molecules of water, or silicon with under four anions."], "against_photoemission": "This very pair wasn't compared. In the check's SiO₂ on multilayer WSe₂, the insulator's conduction edge over the channel's valence edge is 0.41 eV below one group's measured value. Nitrogen moves the valence edge, and this design may miss by another amount.", "this_stack": {"electron_barrier_ev": 1.605, "hole_barrier_ev": 3.12, "r2scan_gap_at_one_k_point_ev": 1.573}, "mean_of_all_stacks": {"electron_barrier_ev": 1.341, "hole_barrier_ev": 3.385, "percent_with_a_gap": 93.75}, "partly_crystallised": false, "strongest_bragg_peak_of_the_cations": 0.189, "closest_pair_across_without_hydrogen": {"atoms": "Se–O", "angstrom": 2.98}, "hydrogens_on_no_anion": 0, "oxygens_with_two_or_more_hydrogens": 0, "silicons_with_under_four_anions": 2, "quench_ps": 13.8, "structure_from_learned_potential": {"lattice_angstrom": [[11.424, 0.0, 0.0], [-5.712, 9.894, 0.0], [0.0, 0.0, 27.539]], "sites_fractional": [["W", 0.155, 0.659, 0.0602], ["Se", 0.8211, 0.3265, 0.0006], ["Se", 0.8225, 0.3265, 0.1209], ["W", 0.3222, 0.9929, 0.0612], ["Se", 0.9885, 0.6595, 0.0003], ["Se", 0.9896, 0.6589, 0.1213], ["W", 0.1573, 0.1588, 0.0616], ["Se", 0.8226, 0.8256, 0.0007], ["Se", 0.8219, 0.8253, 0.1216], ["W", 0.3224, 0.4919, 0.0604], ["Se", 0.9904, 0.1571, 0.0015], ["Se", 0.9889, 0.1599, 0.1212], ["W", 0.4893, 0.8259, 0.0608], ["Se", 0.1553, 0.4919, 0.9998], ["Se", 0.1538, 0.4906, 0.1194], ["W", 0.4888, 0.3257, 0.061], ["Se", 0.1559, 0.9922, 0.0008], ["Se", 0.1563, 0.9923, 0.1223], ["W", 0.6557, 0.6589, 0.0609], ["Se", 0.3223, 0.3248, 0.0004], ["Se", 0.3229, 0.327, 0.1216], ["W", 0.822, 0.9915, 0.0612], ["Se", 0.4895, 0.6595, 0.0003], ["Se", 0.488, 0.6585, 0.1209], ["W", 0.6553, 0.1595, 0.061], ["Se", 0.3229, 0.8266, 0.0004], ["Se", 0.3218, 0.8249, 0.1209], ["W", 0.8219, 0.4932, 0.0609], ["Se", 0.4889, 0.159, 0.0006], ["Se", 0.4891, 0.1594, 0.1216], ["W", 0.9893, 0.8259, 0.0613], ["Se", 0.6554, 0.4924, 0.0004], ["Se", 0.6552, 0.4925, 0.1215], ["W", 0.9877, 0.3251, 0.0601], ["Se", 0.6567, 0.993, 0.0008], ["Se", 0.6551, 0.9925, 0.1212], ["N", 0.4328, 0.1494, 0.3123], ["O", 0.2574, 0.1257, 0.713], ["O", 0.0673, 0.2301, 0.3572], ["O", 0.0308, 0.7569, 0.5358], ["O", 0.9812, 0.7526, 0.73], ["O", 0.6923, 0.1961, 0.8516], ["Si", 0.8542, 0.2677, 0.8591], ["Si", 0.3072, 0.9024, 0.6501], ["O", 0.0449, 0.8092, 0.442], ["N", 0.546, 0.5851, 0.7752], ["Si", 0.1995, 0.2617, 0.3247], ["O", 0.9125, 0.4782, 0.5853], ["N", 0.352, 0.6594, 0.8228], ["O", 0.8831, 0.4422, 0.7566], ["Si", 0.1974, 0.1161, 0.5505], ["N", 0.7389, 0.8379, 0.4399], ["O", 0.699, 0.4846, 0.5855], ["O", 0.3634, 0.4394, 0.6018], ["O", 0.4328, 0.8797, 0.6608], ["N", 0.2683, 0.6812, 0.322], ["O", 0.0743, 0.6548, 0.266], ["N", 0.247, 0.765, 0.4822], ["N", 0.7956, 0.5187, 0.6775], ["N", 0.2594, 0.9173, 0.294], ["O", 0.0649, 0.7362, 0.3539], ["O", 0.1572, 0.2335, 0.5579], ["Si", 0.592, 0.9553, 0.5301], ["O", 0.1913, 0.2736, 0.4426], ["Si", 0.0664, 0.8268, 0.5887], ["Si", 0.6775, 0.6801, 0.465], ["N", 0.1676, 0.7054, 0.7836], ["O", 0.4294, 0.1967, 0.8415], ["Si", 0.8125, 0.2676, 0.2831], ["O", 0.2688, 0.4912, 0.5206], ["Zr", 0.4718, 0.4448, 0.4031], ["O", 0.1169, 0.4201, 0.5967], ["O", 0.6342, 0.7703, 0.3464], ["O", 0.6812, 0.6185, 0.4088], ["Si", 0.9451, 0.4046, 0.465], ["Si", 0.3813, 0.9084, 0.4622], ["Zr", 0.7903, 0.4901, 0.5138], ["O", 0.1809, 0.0599, 0.4965], ["N", 0.4647, 0.2961, 0.4458], ["O", 0.7461, 0.0652, 0.6741], ["O", 0.7804, 0.3387, 0.4585], ["Si", 0.8681, 0.6912, 0.6871], ["Zr", 0.7053, 0.3342, 0.7105], ["O", 0.8973, 0.8253, 0.3663], ["Zr", 0.9087, 0.2094, 0.7355], ["O", 0.261, 0.3485, 0.6867], ["Zr", 0.3773, 0.6485, 0.4783], ["O", 0.1888, 0.137, 0.2918], ["Zr", 0.5356, 0.2697, 0.5908], ["O", 0.5855, 0.8054, 0.7276], ["O", 0.3584, 0.1942, 0.5633], ["N", 0.4805, 0.325, 0.6624], ["Si", 0.6578, 0.0867, 0.3612], ["O", 0.1668, 0.4044, 0.8649], ["O", 0.7049, 0.1535, 0.7522], ["O", 0.3897, 0.5831, 0.4041], ["O", 0.4985, 0.1375, 0.7198], ["O", 0.4426, 0.8286, 0.4276], ["O", 0.582, 0.4141, 0.3505], ["O", 0.7418, 0.0162, 0.5047], ["O", 0.6951, 0.0461, 0.4128], ["N", 0.5225, 0.9613, 0.3327], ["O", 0.1065, 0.9856, 0.5866], ["O", 0.4463, 0.4927, 0.8578], ["Si", 0.1189, 0.7439, 0.7301], ["Zr", 0.2642, 0.1409, 0.4328], ["O", 0.6264, 0.2979, 0.5263], ["O", 0.201, 0.8221, 0.608], ["Si", 0.5803, 0.282, 0.3321], ["Si", 0.5979, 0.6715, 0.7207], ["O", 0.9019, 0.3387, 0.6819], ["Si", 0.837, 0.5476, 0.6178], ["O", 0.7536, 0.726, 0.7044], ["Si", 0.9969, 0.4711, 0.7153], ["Si", 0.0559, 0.2453, 0.4157], ["Zr", 0.5692, 0.197, 0.4576], ["O", 0.7661, 0.6436, 0.4996], ["O", 0.283, 0.2975, 0.7779], ["O", 0.7623, 0.1797, 0.232], ["O", 0.3186, 0.2933, 0.3639], ["Zr", 0.4649, 0.3774, 0.8039], ["Zr", 0.4489, 0.7572, 0.3612], ["O", 0.4834, 0.0057, 0.2366], ["Zr", 0.0952, 0.4808, 0.8174], ["Si", 0.0855, 0.7286, 0.4829], ["O", 0.6054, 0.3411, 0.7745], ["Si", 0.7442, 0.7723, 0.383], ["O", 0.877, 0.203, 0.9084], ["O", 0.521, 0.5839, 0.4778], ["N", 0.9299, 0.7228, 0.6264], ["Si", 0.7797, 0.0011, 0.4497], ["N", 0.1686, 0.0073, 0.3734], ["N", 0.5054, 0.0184, 0.5011], ["Zr", 0.1685, 0.5143, 0.2758], ["O", 0.2643, 0.5902, 0.2147], ["N", 0.9372, 0.239, 0.8114], ["Si", 0.2298, 0.3959, 0.5677], ["O", 0.867, 0.2202, 0.5962], ["O", 0.0187, 0.3656, 0.4239], ["O", 0.7022, 0.3167, 0.2926], ["Si", 0.4349, 0.0046, 0.2924], ["O", 0.9366, 0.4331, 0.8595], ["O", 0.5008, 0.5732, 0.6782], ["Si", 0.2044, 0.2295, 0.727], ["O", 0.3718, 0.0654, 0.6391], ["Zr", 0.5549, 0.1394, 0.8009], ["Si", 0.4607, 0.6071, 0.8198], ["O", 0.966, 0.3843, 0.2774], ["O", 0.6242, 0.2093, 0.3781], ["O", 0.0902, 0.4194, 0.7435], ["O", 0.6585, 0.2226, 0.6368], ["Si", 0.1717, 0.7546, 0.3118], ["O", 0.6251, 0.0086, 0.5865], ["O", 0.3757, 0.028, 0.4313], ["O", 0.2332, 0.8772, 0.7029], ["Si", 0.2562, 0.0564, 0.3195], ["Si", 0.7265, 0.1267, 0.6226], ["O", 0.2354, 0.3898, 0.2908], ["O", 0.9355, 0.1035, 0.4374], ["N", 0.9761, 0.5607, 0.4772], ["O", 0.5086, 0.7916, 0.5243], ["O", 0.9632, 0.3456, 0.5172], ["Si", 0.968, 0.3678, 0.575], ["Si", 0.4035, 0.4231, 0.6568], ["N", 0.4552, 0.9337, 0.7853], ["O", 0.0866, 0.6177, 0.6922], ["Si", 0.332, 0.7788, 0.7962], ["O", 0.0422, 0.1487, 0.73], ["Si", 0.0449, 0.8467, 0.3851], ["Si", 0.3967, 0.1648, 0.6856], ["O", 0.7918, 0.1639, 0.3274], ["Zr", 0.563, 0.9602, 0.7148], ["H", 0.8276, 0.1612, 0.2173], ["H", 0.978, 0.6126, 0.2701], ["H", 0.286, 0.6774, 0.2023], ["H", 0.5805, 0.052, 0.2315], ["H", 0.3703, 0.1528, 0.8686], ["H", 0.2587, 0.4372, 0.8752], ["H", 0.9711, 0.2444, 0.9173], ["H", 0.9955, 0.2004, 0.8238]]}, "structure_after_r2scan": {"lattice_angstrom": [[11.424, 0.0, 0.0], [-5.712, 9.894, 0.0], [0.0, 0.0, 27.539]], "sites_fractional": [["W", 0.137, 0.638, 0.059], ["Se", 0.8028, 0.3065, 0.9988], ["Se", 0.8041, 0.3061, 0.1198], ["W", 0.3044, 0.9724, 0.0596], ["Se", 0.9705, 0.6392, 0.9987], ["Se", 0.9713, 0.6387, 0.1201], ["W", 0.1391, 0.1387, 0.0603], ["Se", 0.8043, 0.8055, 0.9988], ["Se", 0.8036, 0.8047, 0.1202], ["W", 0.3035, 0.4719, 0.0591], ["Se", 0.9727, 0.137, 0.0003], ["Se", 0.9703, 0.139, 0.1201], ["W", 0.4713, 0.8057, 0.0592], ["Se", 0.1365, 0.4714, 0.998], ["Se", 0.1354, 0.4701, 0.1191], ["W", 0.4709, 0.3056, 0.0594], ["Se", 0.138, 0.9725, 0.9992], ["Se", 0.138, 0.9715, 0.1207], ["W", 0.6372, 0.6386, 0.0592], ["Se", 0.3038, 0.3047, 0.9988], ["Se", 0.3052, 0.307, 0.1204], ["W", 0.8032, 0.9711, 0.0596], ["Se", 0.4706, 0.6389, 0.9984], ["Se", 0.4704, 0.6384, 0.1197], ["W", 0.6372, 0.1389, 0.0593], ["Se", 0.3043, 0.8057, 0.9987], ["Se", 0.304, 0.8048, 0.1197], ["W", 0.8039, 0.4728, 0.0594], ["Se", 0.4705, 0.1387, 0.9987], ["Se", 0.4711, 0.1392, 0.1203], ["W", 0.9711, 0.8057, 0.0596], ["Se", 0.6372, 0.472, 0.9986], ["Se", 0.6373, 0.4724, 0.1201], ["W", 0.9696, 0.3052, 0.0588], ["Se", 0.638, 0.9726, 0.9986], ["Se", 0.637, 0.9723, 0.1201], ["N", 0.4373, 0.1547, 0.3125], ["O", 0.2588, 0.1289, 0.7115], ["O", 0.0729, 0.2358, 0.3574], ["O", 0.0336, 0.7616, 0.5362], ["O", 0.9862, 0.7596, 0.7297], ["O", 0.6957, 0.2018, 0.8526], ["Si", 0.8575, 0.2697, 0.8598], ["Si", 0.3115, 0.9069, 0.6499], ["O", 0.0498, 0.8154, 0.4425], ["N", 0.5501, 0.593, 0.776], ["Si", 0.2065, 0.2694, 0.3255], ["O", 0.9173, 0.4846, 0.5858], ["N", 0.3532, 0.6645, 0.8236], ["O", 0.8861, 0.4514, 0.7573], ["Si", 0.2017, 0.1221, 0.5509], ["N", 0.7418, 0.8436, 0.4403], ["O", 0.7031, 0.4898, 0.5852], ["O", 0.369, 0.4454, 0.6023], ["O", 0.4368, 0.8838, 0.6608], ["N", 0.2728, 0.6862, 0.3221], ["O", 0.0781, 0.6582, 0.267], ["N", 0.2508, 0.7699, 0.4833], ["N", 0.7983, 0.5252, 0.6774], ["N", 0.2635, 0.9224, 0.2945], ["O", 0.0695, 0.7419, 0.3545], ["O", 0.161, 0.2388, 0.5593], ["Si", 0.5973, 0.9607, 0.5306], ["O", 0.193, 0.2752, 0.4437], ["Si", 0.0701, 0.8325, 0.5888], ["Si", 0.6834, 0.6867, 0.4656], ["N", 0.1719, 0.7116, 0.7835], ["O", 0.4354, 0.2031, 0.8429], ["Si", 0.8168, 0.2689, 0.2837], ["O", 0.2748, 0.4955, 0.5206], ["Zr", 0.4809, 0.451, 0.4028], ["O", 0.123, 0.4278, 0.5969], ["O", 0.6396, 0.7755, 0.3466], ["O", 0.6889, 0.6255, 0.4095], ["Si", 0.9506, 0.4106, 0.465], ["Si", 0.3849, 0.9128, 0.463], ["Zr", 0.7952, 0.496, 0.513], ["O", 0.1858, 0.0651, 0.497], ["N", 0.4717, 0.3019, 0.4457], ["O", 0.7514, 0.0719, 0.6745], ["O", 0.786, 0.344, 0.4584], ["Si", 0.8719, 0.6978, 0.6872], ["Zr", 0.7075, 0.3407, 0.7105], ["O", 0.903, 0.8323, 0.3672], ["Zr", 0.9112, 0.2124, 0.735], ["O", 0.2671, 0.3552, 0.6872], ["Zr", 0.3843, 0.6541, 0.4782], ["O", 0.1946, 0.1446, 0.2925], ["Zr", 0.5411, 0.2747, 0.5901], ["O", 0.5885, 0.8114, 0.7273], ["O", 0.3633, 0.2016, 0.5636], ["N", 0.4861, 0.3296, 0.6631], ["Si", 0.6609, 0.092, 0.362], ["O", 0.1712, 0.4016, 0.86], ["O", 0.7077, 0.1606, 0.7525], ["O", 0.3975, 0.5893, 0.4046], ["O", 0.5007, 0.1414, 0.7202], ["O", 0.4457, 0.8319, 0.4283], ["O", 0.5891, 0.4211, 0.35], ["O", 0.7479, 0.0229, 0.5056], ["O", 0.6948, 0.0516, 0.4146], ["N", 0.5255, 0.966, 0.3338], ["O", 0.1122, 0.9919, 0.5874], ["O", 0.4503, 0.5, 0.8587], ["Si", 0.123, 0.7495, 0.73], ["Zr", 0.2699, 0.1464, 0.4331], ["O", 0.6327, 0.3014, 0.5267], ["O", 0.204, 0.8261, 0.6082], ["Si", 0.5854, 0.2873, 0.332], ["Si", 0.6022, 0.6775, 0.7213], ["O", 0.9028, 0.3439, 0.6832], ["Si", 0.8403, 0.5539, 0.6178], ["O", 0.7589, 0.7331, 0.706], ["Si", 0.9992, 0.4767, 0.7162], ["Si", 0.0599, 0.2499, 0.4158], ["Zr", 0.5749, 0.201, 0.4577], ["O", 0.7734, 0.6514, 0.5002], ["O", 0.2937, 0.3029, 0.7776], ["O", 0.7654, 0.1774, 0.2336], ["O", 0.3243, 0.2994, 0.3652], ["Zr", 0.4721, 0.3836, 0.8063], ["Zr", 0.4531, 0.7623, 0.3613], ["O", 0.487, 0.0081, 0.2372], ["Zr", 0.0982, 0.4875, 0.8178], ["Si", 0.0899, 0.7344, 0.4834], ["O", 0.6091, 0.3461, 0.7748], ["Si", 0.7495, 0.7786, 0.3833], ["O", 0.8781, 0.199, 0.9076], ["O", 0.5277, 0.589, 0.4788], ["N", 0.9335, 0.7291, 0.6265], ["Si", 0.7823, 0.0067, 0.4502], ["N", 0.1741, 0.0136, 0.3738], ["N", 0.5095, 0.0226, 0.5019], ["Zr", 0.1722, 0.5192, 0.2752], ["O", 0.2654, 0.5937, 0.2138], ["N", 0.9358, 0.2403, 0.811], ["Si", 0.2355, 0.402, 0.5681], ["O", 0.8736, 0.2283, 0.597], ["O", 0.025, 0.372, 0.424], ["O", 0.7064, 0.3184, 0.2926], ["Si", 0.4389, 0.0089, 0.2927], ["O", 0.9416, 0.4354, 0.8611], ["O", 0.5081, 0.5784, 0.6785], ["Si", 0.211, 0.2357, 0.7273], ["O", 0.3766, 0.0699, 0.6389], ["Zr", 0.5596, 0.1451, 0.8018], ["Si", 0.4616, 0.6117, 0.8203], ["O", 0.9703, 0.3859, 0.2778], ["O", 0.6282, 0.2152, 0.3784], ["O", 0.0916, 0.4241, 0.7444], ["O", 0.6632, 0.2279, 0.6377], ["Si", 0.176, 0.7594, 0.3123], ["O", 0.6313, 0.0151, 0.5871], ["O", 0.3803, 0.033, 0.432], ["O", 0.2383, 0.8823, 0.7028], ["Si", 0.2612, 0.0622, 0.3197], ["Si", 0.7325, 0.1338, 0.6229], ["O", 0.2442, 0.3997, 0.2925], ["O", 0.9367, 0.1083, 0.4363], ["N", 0.9795, 0.5663, 0.4773], ["O", 0.5149, 0.7973, 0.5249], ["O", 0.9685, 0.3516, 0.5173], ["Si", 0.9742, 0.3754, 0.575], ["Si", 0.4098, 0.4285, 0.6572], ["N", 0.4604, 0.9393, 0.7855], ["O", 0.0897, 0.6225, 0.6926], ["Si", 0.336, 0.7847, 0.7965], ["O", 0.0489, 0.1571, 0.7318], ["Si", 0.0503, 0.8532, 0.3856], ["Si", 0.4001, 0.1687, 0.6855], ["O", 0.7966, 0.1681, 0.3292], ["Zr", 0.5663, 0.966, 0.7147], ["H", 0.829, 0.1564, 0.2188], ["H", 0.9815, 0.6155, 0.2705], ["H", 0.3, 0.6854, 0.2029], ["H", 0.5843, 0.0548, 0.2317], ["H", 0.3831, 0.1626, 0.8718], ["H", 0.2603, 0.4359, 0.8737], ["H", 0.9707, 0.2326, 0.9172], ["H", 0.9977, 0.2063, 0.8232]]}, "definitions": "The barrier for holes is the channel's valence edge less the insulator's, and that for electrons is the insulator's conduction edge less the channel's. By our own rule, the glass's valence edge passes over one filled level for every 20 anions, which in oxides usually puts it 0.2 to 0.7 eV under the highest, and with nitrogen can put it further. Its conduction edge passes over up to as many empty levels that are spread over fewer than ten atoms.", "run_times": ["r²SCAN and HSE06 on the channel in our DFT code, 2 runs (3 to 12 atoms): 24 to 45 s each on 16 vCPUs (AMD EPYC, Intel Xeon).", "melt, quench and vibrations of the glass with PET-MAD, 6 runs (113 atoms): 938 to 1,040 s each on 4 vCPUs (Intel Xeon).", "r²SCAN relaxation of the glass in our DFT code, 6 runs (113 atoms): 189 to 367 s each on 16 vCPUs (AMD EPYC).", "levels of the glass in our DFT code, once with HSE06 and twice with dielectric-dependent PBE0, 6 runs (113 atoms): 261 to 456 s each on 16 vCPUs (AMD EPYC, Intel Xeon).", "melt and quench of the film with PET-MAD, 16 runs (144 atoms): 1,112 to 2,999 s each on 4 vCPUs (AMD EPYC, Intel Xeon).", "relaxation of the sheet on the film with PET-MAD and D3, 16 runs (180 atoms): 383 to 967 s each on 4 vCPUs (AMD EPYC, Intel Xeon).", "r²SCAN+rVV10 relaxation of the stack in our DFT code, 16 runs (180 atoms): 77 to 222 s each on 16 vCPUs (AMD EPYC, Intel Xeon)."]}